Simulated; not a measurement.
{"formula": "Zn2AlCr3S8", "space_group": "R-3m", "property": "relaxed structure and formation energy", "method": {"name": "r²SCAN", "program": "dft", "known_error": "On compounds other than oxides and halides in our tests, it missed measured formation enthalpies by 0.06 eV per atom and volumes by 1.6% on average. Its competing phases and elements may have used any of our builds. Put on one zero, their energies agreed within 0.13 meV per atom in nine of ten, but about one magnetic run in fifty ended in another state."}, "notes": ["A learned potential took the relaxation's first steps, and DFT finished it. No distortion of lower symmetry was looked for, except any that an order of spins or orbitals brings, so the crystal may be unstable against one.", "The hull is built from a list of measured and predicted phases of these elements, in the same method. Most of those were relaxed by a learned potential and then loosely by DFT, which in a few left the potential's cell as it was.", "In our tests the cohesive energies of 22 transition metals missed by 0.4 eV per atom on average, and a compound carries its elements' errors in proportion.", "A label such as S1 counts that element's sites, in the structure's order.", "Our list of phases has no other structure of this formula, so none was compared.", "Its gap is called direct or indirect in the zone of the magnetic cell, which is twice as large as the crystal's primitive cell and folds its bands.", "r²SCAN can choose the wrong magnetic order, or give one to a crystal that really has none."], "caution": "Some of these results are doubtful; see the notes after them.", "structure": {"cell": {"a": 7.076, "c": 17.315}, "sites": [["Zn", "6c", 0, 0, 0.3756], ["Al", "3a", 0, 0, 0], ["Cr", "9d", 0.5, 0, 0.5], ["S", "6c", 0, 0, 0.2407], ["S", "18h", 0.1538, 0.8462, 0.0863]], "relaxed_in": "r²SCAN", "before_relaxation": {"source": "a guess, made by putting other elements into another crystal's structure, and relaxing or resizing it with learned potentials", "space_group": "R-3m", "cell": {"a": 7.102, "c": 17.348}, "sites": [["Zn", "6c", 0, 0, 0.3756], ["Al", "3a", 0, 0, 0], ["Cr", "9d", 0.5, 0, 0.5], ["S", "6c", 0, 0, 0.2404], ["S", "18h", 0.1535, 0.8465, 0.0859]]}}, "values": {"formation_energy_eV_per_atom": -1.109, "energy_above_hull_meV_per_atom": 0, "cohesive_energy_eV_per_atom": 4.01, "band_gap_eV": 1.8, "gap_is_direct": true, "least_direct_gap_eV": 1.8, "density_g_per_cm3": 3.78, "volume_Å3_per_atom": 17.88, "magnetic_order": "antiferromagnetic", "kind_of_order_is_decided_in_this_method": true, "net_moment_μB_per_formula_unit": 0.0, "dimensions_of_bonding": 3, "is_polar": false, "nearest_neighbours_Å": {"Zn–S": 2.33, "Al–S": 2.41, "Cr–S": 2.41}, "neighbours": {"Zn": "4 S (3 at 2.33 and 1 at 2.34 Å) [ZnS₄ tetrahedron]", "Al": "6 S at 2.41 Å [AlS₆ octahedron, angles 85 to 95°]", "Cr": "6 S at 2.41 Å [CrS₆ octahedron, angles 85 to 95°]", "S1": "1 Zn at 2.34 Å and 3 Cr at 2.41 Å", "S2": "1 Zn at 2.33 Å, 1 Al at 2.41 Å and 2 Cr at 2.41 Å"}, "shortest_distances_of_other_pairs_Å": {"Al–Cr": 3.54, "Cr–Cr": 3.54}, "lowest_mixture_of_other_formulas": [{"formula": "ZnCr2S4", "space_group": "Fd-3m", "share_of_atoms": 0.5, "formation_energy_eV_per_atom": -1.072, "structure_is_from": "the Materials Project"}, {"formula": "ZnAlCrS4", "space_group": "Imma", "share_of_atoms": 0.5, "formation_energy_eV_per_atom": -1.142, "structure_is_from": "the Materials Project"}], "energy_above_that_mixture_meV_per_atom": -2}, "notes_on_the_results": {"notes": ["Through its 4 S, Zn shares corners with 3 Al and 9 Cr. Through its 6 S, Al shares edges with 6 Cr, and corners with 6 Zn. Through its 6 S, Cr shares edges with 2 Al and 4 Cr, and corners with 6 Zn.", "The formation energy is relative to hcp Zn, fcc Al, antiferromagnetic bcc Cr and orthorhombic S₈.", "The relaxed crystal is itself among the listed phases, one built by analogy with a form of Mg₂AlCr₃S₈.", "Without a U, the gap in r²SCAN of a compound with moments on an open d shell can be several times too narrow."]}, "run_times": {"relaxation_and_ground_state": ["The learned potential PET-OMat, first guess at the structure, which DFT may not use (14 atoms): 8 s on 4 vCPUs (Intel Xeon).", "r²SCAN single point, 10 runs: from 8 s (14 atoms, 3×3×3 k-mesh, light settings) to 34 s (28 atoms, 16 k-points, spin-polarised, light settings) on 4 vCPUs, summing to 3.2 min.", "r²SCAN single point, 2 runs (spin-polarised): 10 s (14 atoms, 196 k-points) and 14 s (28 atoms, 98 k-points) on 16 vCPUs (AMD EPYC).", "r²SCAN relaxation (14 atoms, 50 k-points, spin-polarised, 6 steps): 9 s on 16 vCPUs (AMD EPYC).", "r²SCAN single point with band energies, 2 runs (28 atoms, 98 k-points, spin-polarised): 18 s (bands at 26 k-points) and 18 s (bands at 3 k-points) on 16 vCPUs (AMD EPYC).", "Together these used 32 vCPU-minutes."]}}